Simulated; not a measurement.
{"formula": "ZnAl2Se3S", "space_group": "P1", "property": "surface energy and band edges", "of": {"face": "(1 -1 0)", "terminations": ["AlSe2, with ZnAlSeS at 2.00 Å beneath it as cut", "ZnAlSeS, with AlSe2 at 2.00 Å beneath it as cut"]}, "method": {"name": "r²SCAN on a slab", "program": "dft"}, "notes": ["The cut breaks 2.4 Al–S (2.27 Å), 2.4 Al–Se (2.40 Å) and 2.4 Zn–Se (2.47 Å) bonds per nm², for the two new faces together.", "The slab's two sides differ, so its energy and stress are their means, and any pair of numbers is in the order of the terminations.", "The slab is bare and stoichiometric. A learned potential (PET-OMat) chose its cut.", "The remaining notes are on the crystal's structure and ground state.", "The gap in r²SCAN is typically 20 to 30% too narrow, by our tests."], "caution": "Some of these results are doubtful; see the notes after them.", "values": {"mean_surface_energy_J_per_m2": null, "ionisation_energy_eV": null, "electron_affinity_eV": null}, "structure": {"cell": {"a": 5.504, "b": 5.517, "c": 6.625, "alpha": 114.62, "beta": 113.78, "gamma": 90.62}, "sites": [["Zn", "1a", 0, 0, 0], ["Al", "1a", 0.5109, 0.5101, 0.9999], ["Al", "1a", 0.7537, 0.2659, 0.5098], ["Se", "1a", 0.1349, 0.1237, 0.7368], ["Se", "1a", 0.3843, 0.8765, 0.2668], ["Se", "1a", 0.8911, 0.4033, 0.2669], ["S", "1a", 0.63, 0.6201, 0.7523]], "relaxed_in": "r²SCAN", "starting_structure": "a calculated one from the Open Quantum Materials Database", "slab": {"atoms": 42, "thickness_A": 23.5, "surface_cell": {"a": 6.63, "b": 6.64, "gamma": 108.5}}}, "ground_state": {"method": "r²SCAN", "program": "dft", "energy_above_hull_meV_per_atom": 6, "magnetic_order": "none"}, "notes_on_the_results": {"notes": ["As cut, the slab has an electric field inside, from a polar cut or from charge that passes between its sides, and it wasn't relaxed. Another termination of this face needn't have one. Such a field tilts a slab's levels, and makes its energy depend on its thickness. So its figures are unreliable, and none is given as a value."], "on_the_method": {"known_error": "None applies, since it gives no value."}}, "run_times": {"this_property": ["The learned potential PET-OMat, first guess at the structure, which DFT may not use (7 atoms): 6 s on 4 vCPUs (AMD EPYC).", "The learned potential PET-OMat, screening and relaxations of candidate slabs, 6 runs (at most 128 atoms): from 41 s (1 face) to 3.6 min (13 faces) on 16 vCPUs, summing to 8.9 min.", "r²SCAN single point, 25 runs: from 20 s (42 atoms, 6 k-points, cell with vacuum) to 2.1 min (35 atoms, 90 k-points, cell with vacuum) on 16 vCPUs (AMD EPYC), summing to 24 min.", "r²SCAN single point, 6 runs: from 10 s (7 atoms, 80 k-points) to 16 s (14 atoms, 40 k-points) on 4 vCPUs (AMD EPYC), summing to 75 s.", "r²SCAN relaxation in a fixed cell, 2 runs (6 k-points, cell with vacuum): 52 s (56 atoms, 8 steps) and 53 s (42 atoms, 11 steps) on 16 vCPUs (AMD EPYC).", "r²SCAN single point with band energies (56 atoms, 8 k-points, bands at 22 k-points, cell with vacuum): 99 s on 16 vCPUs (AMD EPYC).", "r²SCAN single point with band energies, 2 runs (7 atoms, bands at 1 k-point): 10 s (48 k-points) and 11 s (4×4×4 k-mesh) on 4 vCPUs (AMD EPYC).", "HSE06 single point (7 atoms, 4×4×4 k-mesh): 16 s on 16 vCPUs (AMD EPYC).", "HSE06 single point (42 atoms, 6 k-points, cell with vacuum): 1.9 min on 16 vCPUs (AMD EPYC).", "Together these used 10 vCPU-hours.", "These runs were for 8 cuts of its faces together."]}}